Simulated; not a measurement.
{"property": "hyperfine couplings of a paramagnetic defect, as ESR and ENDOR would see them", "host": "hexagonal La₂O₃", "formula": "La2O3", "defect": "Cr on a site of La", "symbol": "Cr_La", "charge": -1, "spin_S": "2", "method": "Every coupling is calculated by DFT, and not measured, in the plane-wave PAW program VASP 6.6.1 (a patched build), with the tensors as in Szász, Hornos, Marsman and Gali (Phys. Rev. B 88, 075202). Each is under its method's name: the screened hybrid HSE06; DD-PBE0, an unscreened hybrid with a share of 1/ε∞ = 0.225 of exact exchange (with ε∞ from r²SCAN in our DFT code); the meta-GGA r²SCAN; or the GGA PBEsol. With less exact exchange a trapped carrier tends to spread further. The cell has 120 sites, on r²SCAN's lattice from our DFT code, with the Γ point alone, a cutoff of 400 eV and the PAW files Cr_pv, La_GW and O. The starting structure and the spin came from an earlier search over sites, shapes and spins, in r²SCAN and HSE06 in our DFT code. HSE06 relaxed it at that spin, aiming at forces under 0.05 eV/Å. Each method was then made self-consistent at that one structure and spin, from HSE06's orbitals. The contact term includes VASP's perturbative term for the core's polarisation at Cr and O, which VASP finds with a GGA's potential in every method. It leaves out the frozen core's polarisation at La. No quadrupole coupling is given for La, as the field gradient there depends too much on the PAW file or on spin–orbit coupling. No zero-field splitting is given, since this method can't give one for spins on heavier atoms or on separate anions. The calculation is scalar-relativistic, with no spin–orbit coupling, and so has no g shift and no orbital term. It has no vibrations either. Nuclear spins, moments and abundances are from EasySpin's table, after Stone (IAEA INDC(NDS)-0658 and 0650).", "lab_check": "For transition-metal guests' own nuclei, the method missed its check against 28 measured couplings: HSE06's median error in a coupling's size was 39%, with 8 within 30%. DD-PBE0's was 39%, r²SCAN's 51% and PBEsol's 48%. Even the 16 d³ and d⁵ ions of V to Fe, which have little orbital moment, were all too small in size in HSE06, by 30 to 57%. The 5 d⁷ and d⁸ ions of Co, Ni and Cu, whose orbital term is left out, were all too large, by 15 to 216%. For nuclei other than transition-metal guests' own, the method passed its check against 73 measured couplings of 45 centres: HSE06's median error in a coupling's size was 7%, with 65 within 30%. DD-PBE0's was 7%, r²SCAN's 10% and PBEsol's 19%. HSE06's median error in 16 measured quadrupole couplings' sizes was 8%, and 58 of 71 centres had the point group of their source's model. Signs weren't checked, and many of the measured values were read from abstracts or from others' tables. Another 8 measured centres have no finished calculation.", "known_error": "In tests in HSE06 on a few centres, the largest coupling of the atom with the most spin changed by up to 7% in a cell twice as large (5 centres, in SiC, AlN, Si₃N₄ and HfO₂), by up to 3% with a higher cutoff and finer grids (9 centres), and by under 1% when relaxed further (10). In the first two of those tests, weaker couplings changed by up to 11% and 6%. All of those were at the Γ point. For five more centres in smaller cells of InGaZnO₄, In₂O₃ and ZnO, three of them at a mean-value point, the higher cutoff and finer grids changed none by over 4%. In narrower gaps the spin reaches further, and the errors are larger: for Se⁺ in Si, in PBEsol, 512 sites on a mesh changed the nearest Si's coupling by about 20%, and a weaker one by over a factor of two. Each PAW file was tested on a few small radicals or free ions, against all-electron X2C in PySCF in the same functional, with the coupling's operator by our own code. Each isotope below has VASP's error in a for the worst test with s-like spin, and for the worst with pure p or d spin, whose a comes from polarisation alone, where there was such a test. Those errors are percentages of the all-electron HSE06 value, and a positive one lies on the side away from zero. With p or d spin, much of r²SCAN's and PBEsol's difference from HSE06 in a is this error in the core's treatment, so b and the atoms' spins compare the functionals more fairly. The field gradients weren't tested in that way. Quadrupole couplings of B, Zn, Ga, Ge and In may be somewhat off. Searching 47 defects again, with three times the random moves, found a state that was over 0.1 eV lower at 5 of their 154 stable charges (3%), all in oxides.", "definitions": "Couplings are for H = S·A·I, with the state's whole spin S, and include the sign of the isotope's magnetic moment. The isotropic part a is the contact term. The axial part b is half of the dipolar principal value of largest size, so an axial tensor has a + 2b along its axis and a − b across it. At g = 2, 28.0 MHz splits a line by 1 mT. Vzz is the electric field gradient's principal value of largest size, and η is |Vxx − Vyy|/|Vzz|. In the methods other than HSE06, b and Vzz are from the principal values whose axes lie nearest to HSE06's. An atom's spin is the net spin, in electrons, of all the space that is nearer to it than to any other atom, so a vacancy's is shared among its neighbours. The parts by angular momentum are those within its PAW sphere, which misses much of a diffuse orbital and can take in some of a neighbour's. Places are in Å from the defect's middle. They and the axes are in the Cartesian frame of the primitive cell below. A small v is a vacancy.", "notes": ["Spin lies in the d shell of Cr. Except in high-spin d⁵ and octahedral d³, the missing orbital term can change its couplings by up to a factor of three, or even their sign."], "structure_in_HSE06": {"in_words": "One Cr lies 0.96 Å from a 7-fold site of La, with 4 O at 2.00 to 2.11 Å.", "atoms_as_element_x_y_z_spin": ["Cr 0.00 0.00 0.00 3.73", "O 1.21 1.57 -0.21 0.05", "O -0.75 -1.84 -0.23 0.05", "O -0.65 0.38 -1.91 0.03", "O 1.12 -0.65 1.67 0.03", "La 1.23 -2.99 0.39 0.01", "La 3.21 0.43 0.39 0.01", "O -2.85 1.62 -0.24 0.01", "La -0.76 -1.84 -2.70 0.00", "La 1.22 1.58 -2.70 0.00", "O -0.74 3.00 2.06 0.01", "O 3.21 -1.85 -0.26 0.01", "O -2.97 -0.91 2.05 0.01", "O 3.19 0.44 -2.03 0.01", "O 1.22 -2.98 -2.05 0.01"]}, "spin_on_all_atoms_by_element": {"HSE06": {"Cr": 3.73, "La": 0.05, "O": 0.22}, "DD-PBE0": {"Cr": 3.72, "La": 0.05, "O": 0.23}, "r²SCAN": {"Cr": 3.68, "La": 0.07, "O": 0.25}, "PBEsol": {"Cr": 3.6, "La": 0.11, "O": 0.3}}, "isotopes": {"⁵³Cr": {"I": "3/2", "γ/2π_MHz/T": -2.411, "Q_barn": -0.15, "natural_abundance_percent": 9.501, "tests_on_radicals": {"with pure d spin": {"all_electron_a_in_HSE06_MHz": 62.9, "VASP's_error_percent": {"HSE06": 1, "r²SCAN": 27, "PBEsol": 7}}}}, "¹⁷O": {"I": "5/2", "γ/2π_MHz/T": -5.774, "Q_barn": -0.0256, "natural_abundance_percent": 0.038, "tests_on_radicals": {"with s-like spin": {"all_electron_a_in_HSE06_MHz": -275, "VASP's_error_percent": {"HSE06": 3, "r²SCAN": 15, "PBEsol": 6}}, "with pure p spin": {"all_electron_a_in_HSE06_MHz": -58.8, "VASP's_error_percent": {"HSE06": 5, "r²SCAN": 69, "PBEsol": 19}}, "VASP's_error_in_b_in_HSE06_percent": 2}}, "¹³⁹La": {"I": "7/2", "γ/2π_MHz/T": 6.061, "Q_barn": 0.2, "natural_abundance_percent": 99.91, "tests_on_radicals": {"with pure d spin": "none", "with s-like spin": {"all_electron_a_in_HSE06_MHz": 2920, "VASP's_error_percent": {"HSE06": -8, "r²SCAN": -11, "PBEsol": -17}}, "VASP's_error_in_b_in_HSE06_percent": -2}}}, "about_the_shells": "No symmetry was imposed on the runs. The approximate point group has those of the crystal's operations that keep the nearby atoms within 0.07 Å (0.2 Å in a flexible network, if its bonds match), and the main spins and their couplings within 15%, in HSE06 or on a mesh if one was run. Spins and tensors are averaged over it, since the supercell and its k-point often have less symmetry than the defect. Where they split like nuclei by more than that, the group found is too low. A shell is the nuclei of one element that lie about as far from the defect's middle and whose principal values match within about 5% of the largest, by symmetry or by chance. Its values are their mean, and its place, neighbours and axis are those of one of them. Only the defect's own atoms, those with the most spin and the most strongly coupled are given, and none that lies nearly as close to the defect's image in the next cell. The values are for one frozen structure, whose spin can be gathered on fewer atoms than ESR finds. A real centre that hops or tunnels between like distortions shows their average, and one on another of the host's sites may differ.", "approximate_point_group": "C1", "shells": [{"nucleus": "⁵³Cr", "count": 1, "role": "the defect's own and the one with the most spin in HSE06", "place_Å": "0.00 0.00 0.00", "neighbours": "4 O at 2.00 to 2.11 Å", "spin_on_each_atom": {"HSE06": 3.734, "DD-PBE0": 3.723, "r²SCAN": 3.679, "PBEsol": 3.596}, "spin_in_its_sphere_in_HSE06": {"s": 0.059, "p": 0.028, "d": 3.495}, "isotropic_a_MHz": {"HSE06": 1.86, "DD-PBE0": 1.46, "r²SCAN": -6.15, "PBEsol": -3.21}, "core's_part_of_a_in_HSE06_MHz": 50.6, "axial_b_MHz": {"HSE06": -4.11, "DD-PBE0": -4.07, "r²SCAN": -3.68, "PBEsol": -3.76}, "principal_values_in_HSE06_MHz": [-6.35, 5.98, 5.97], "axis_of_b_in_HSE06": "0.76 -0.43 -0.49", "quadrupole_coupling_eQVzz/h_MHz": {"HSE06": -19.0, "DD-PBE0": -19.1, "r²SCAN": -21.9, "PBEsol": -20.5}, "η_in_HSE06": 0.85}, {"nucleus": "¹⁷O", "count": 2, "place_Å": "1.21 1.57 -0.21", "from_the_nearest_atom_with_the_most_spin_Å": 2.0, "neighbours": "1 Cr at 2.00 Å and 3 La at 2.34 to 2.49 Å", "spin_on_each_atom": {"HSE06": 0.046, "DD-PBE0": 0.048, "r²SCAN": 0.05, "PBEsol": 0.059}, "spin_in_its_sphere_in_HSE06": {"s": -0.001, "p": 0.005}, "isotropic_a_MHz": {"HSE06": 1.29, "DD-PBE0": 1.22, "r²SCAN": -0.39, "PBEsol": 1.33}, "core's_part_of_a_in_HSE06_MHz": 0.35, "axial_b_MHz": {"HSE06": 1.17, "DD-PBE0": 1.19, "r²SCAN": 1.3, "PBEsol": 1.38}, "principal_values_in_HSE06_MHz": [3.64, 0.82, -0.58], "axis_of_b_in_HSE06": "0.83 0.48 -0.29", "quadrupole_coupling_eQVzz/h_MHz": {"HSE06": -1.43, "DD-PBE0": -1.46, "r²SCAN": -1.59, "PBEsol": -1.65}, "η_in_HSE06": 0.74}, {"nucleus": "¹⁷O", "count": 1, "place_Å": "1.12 -0.65 1.67", "from_the_nearest_atom_with_the_most_spin_Å": 2.11, "neighbours": "1 Cr at 2.11 Å and 5 La at 2.67 to 2.97 Å", "spin_on_each_atom": {"HSE06": 0.03, "DD-PBE0": 0.031, "r²SCAN": 0.033, "PBEsol": 0.041}, "spin_in_its_sphere_in_HSE06": {"s": -0.001, "p": -0.006}, "isotropic_a_MHz": {"HSE06": 0.95, "DD-PBE0": 0.86, "r²SCAN": -0.6, "PBEsol": 0.78}, "core's_part_of_a_in_HSE06_MHz": -0.13, "axial_b_MHz": {"HSE06": 1.35, "DD-PBE0": 1.35, "r²SCAN": 1.47, "PBEsol": 1.55}, "principal_values_in_HSE06_MHz": [3.64, -1.02, 0.23], "axis_of_b_in_HSE06": "0.71 -0.41 0.58", "quadrupole_coupling_eQVzz/h_MHz": {"HSE06": -1.93, "DD-PBE0": -1.96, "r²SCAN": -2.12, "PBEsol": -2.18}, "η_in_HSE06": 0.07}, {"nucleus": "¹⁷O", "count": 1, "place_Å": "-0.65 0.38 -1.91", "from_the_nearest_atom_with_the_most_spin_Å": 2.05, "neighbours": "1 Cr at 2.05 Å and 3 La at 2.36 to 2.38 Å", "spin_on_each_atom": {"HSE06": 0.032, "DD-PBE0": 0.033, "r²SCAN": 0.034, "PBEsol": 0.041}, "spin_in_its_sphere_in_HSE06": {"s": -0.001, "p": -0.002}, "isotropic_a_MHz": {"HSE06": 1.36, "DD-PBE0": 1.28, "r²SCAN": -0.1, "PBEsol": 1.21}, "core's_part_of_a_in_HSE06_MHz": 0.05, "axial_b_MHz": {"HSE06": 0.93, "DD-PBE0": 0.94, "r²SCAN": 1.06, "PBEsol": 1.12}, "principal_values_in_HSE06_MHz": [3.22, 1.02, -0.15], "axis_of_b_in_HSE06": "0.03 -0.02 1.00", "quadrupole_coupling_eQVzz/h_MHz": {"HSE06": -1.88, "DD-PBE0": -1.9, "r²SCAN": -1.96, "PBEsol": -2.12}, "η_in_HSE06": 0.34}, {"nucleus": "¹³⁹La", "count": 1, "place_Å": "-2.65 1.50 -2.56", "from_the_nearest_atom_with_the_most_spin_Å": 3.98, "neighbours": "7 O at 2.34 to 2.96 Å", "spin_on_each_atom": {"HSE06": 0.003, "DD-PBE0": 0.003, "r²SCAN": 0.004, "PBEsol": 0.006}, "spin_in_its_sphere_in_HSE06": {"d": 0.002, "f": 0.001}, "isotropic_a_MHz": {"HSE06": 2.45, "DD-PBE0": 2.52, "r²SCAN": 2.96, "PBEsol": 3.46}, "axial_b_MHz": {"HSE06": 0.2, "DD-PBE0": 0.21, "r²SCAN": 0.2, "PBEsol": 0.23}, "principal_values_in_HSE06_MHz": [2.86, 2.35, 2.14], "axis_of_b_in_HSE06": "0.63 -0.36 0.69"}, {"nucleus": "¹⁷O", "count": 1, "place_Å": "-2.85 1.62 -0.24", "from_the_nearest_atom_with_the_most_spin_Å": 3.29, "neighbours": "3 La at 2.27 to 2.34 Å", "spin_on_each_atom": {"HSE06": 0.013, "DD-PBE0": 0.014, "r²SCAN": 0.015, "PBEsol": 0.017}, "spin_in_its_sphere_in_HSE06": {"s": 0.001, "p": 0.005}, "isotropic_a_MHz": {"HSE06": -1.53, "DD-PBE0": -1.54, "r²SCAN": -1.92, "PBEsol": -1.67}, "core's_part_of_a_in_HSE06_MHz": 0.2, "axial_b_MHz": {"HSE06": -0.49, "DD-PBE0": -0.49, "r²SCAN": -0.51, "PBEsol": -0.46}, "principal_values_in_HSE06_MHz": [-2.5, -1.04, -1.04], "axis_of_b_in_HSE06": "0.86 -0.49 0.11", "quadrupole_coupling_eQVzz/h_MHz": {"HSE06": 1.03, "DD-PBE0": 1.05, "r²SCAN": 1.1, "PBEsol": 1.08}, "η_in_HSE06": 0.83}, {"nucleus": "¹³⁹La", "count": 1, "place_Å": "-2.72 -2.95 0.39", "from_the_nearest_atom_with_the_most_spin_Å": 4.03, "neighbours": "7 O at 2.34 to 2.80 Å", "spin_on_each_atom": {"HSE06": 0.004, "DD-PBE0": 0.004, "r²SCAN": 0.006, "PBEsol": 0.009}, "spin_in_its_sphere_in_HSE06": {"d": 0.003, "f": 0.001}, "isotropic_a_MHz": {"HSE06": 1.68, "DD-PBE0": 1.75, "r²SCAN": 1.95, "PBEsol": 2.37}, "axial_b_MHz": {"HSE06": 0.26, "DD-PBE0": 0.26, "r²SCAN": 0.26, "PBEsol": 0.33}, "principal_values_in_HSE06_MHz": [2.19, 1.52, 1.32], "axis_of_b_in_HSE06": "0.60 0.80 -0.08"}, {"nucleus": "¹³⁹La", "count": 1, "place_Å": "1.18 3.83 0.39", "from_the_nearest_atom_with_the_most_spin_Å": 4.03, "neighbours": "7 O at 2.34 to 2.77 Å", "spin_on_each_atom": {"HSE06": 0.004, "DD-PBE0": 0.004, "r²SCAN": 0.006, "PBEsol": 0.009}, "spin_in_its_sphere_in_HSE06": {"d": 0.003, "f": 0.001}, "isotropic_a_MHz": {"HSE06": 1.54, "DD-PBE0": 1.6, "r²SCAN": 1.76, "PBEsol": 2.18}, "axial_b_MHz": {"HSE06": 0.26, "DD-PBE0": 0.27, "r²SCAN": 0.27, "PBEsol": 0.34}, "principal_values_in_HSE06_MHz": [2.06, 1.39, 1.18], "axis_of_b_in_HSE06": "0.40 0.91 0.07"}], "agreement_between_methods": {"about": "Each is against HSE06. The overlap is 1 − Σ|s − s′|/Σ(|s| + |s′|) over all atoms, and is 1 where their spins are the same. The counts and the mean are over the shells above that have a principal value of 5 MHz or more in HSE06, and the mean is of the changes' sizes, in the principal value whose axis lies nearest to that of HSE06's largest. DD-PBE0 has nearly HSE06's share of exact exchange in this host, so their agreement is little test.", "DD-PBE0": {"overlap_of_the_atoms'_spins": 1.0, "shells_with_the_same_sign_of_a": "1 of 1", "mean_change_in_the_largest_principal_value_percent": 5}, "r²SCAN": {"overlap_of_the_atoms'_spins": 0.99, "shells_with_the_same_sign_of_a": "0 of 1", "mean_change_in_the_largest_principal_value_percent": 113}, "PBEsol": {"overlap_of_the_atoms'_spins": 0.97, "shells_with_the_same_sign_of_a": "0 of 1", "mean_change_in_the_largest_principal_value_percent": 69}}, "host_crystal": {"space_group": "P-3m1", "primitive_cell_Å": ["3.9352 0.0000 0.0000", "-1.9676 3.4080 0.0000", "0.0000 0.0000 6.1270"], "supercell_matrix": [[2, 4, 0], [2, -2, 0], [-1, -2, -2]], "nearest_image_Å": 13.6}, "run_times": ["a rough start in PBEsol or PBEsol+U, an HSE06 relaxation, and the couplings in HSE06 and then in the three other methods, in VASP (120 atoms): 10,954 s on 16 vCPUs (AMD EPYC)."]}